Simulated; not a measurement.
{"what": "The least recoil energy that knocks F off a surface, as in sputtering and in the ion step of plasma atomic layer etching", "surface": "Si(111), with one Cl on each top Si atom, then modified (Cl replaced by F: 6 in the cell, or 5.2 per nm²)", "kick": "It's given to the F atom, along the outward normal.", "series": "Other records change the material, its ending, the modifier, its coverage, the kicked atoms or the angle.", "method": "Born–Oppenheimer molecular dynamics in plane-wave PAW DFT, with r²SCAN in VASP, a cutoff of 400 eV and no dipole correction. It has a shifted 2×2 mesh, Gaussian smearing of 0.08 eV, whose free energy it follows, and the PAW files Cl, F, H and Si.", "search": "The kicked atoms are given one common velocity, and the rest start still, at 0 K. Velocity Verlet moves them on VASP's forces, with no thermostat and a time step that keeps each move under about 0.1 Å. As bonds stretch, the electrons are solved again from spin-polarised starts, and a lower state is taken. A trial near the threshold then goes back to about where that state became the lower. The energy that it still gains is added to the outward motion of the kicked atoms and their ligands. A trial ends once the leading atom has turned back, or has come clear, with whatever it carries, by 2.5 Å more than the covalent radii's sum and at least 4 Å, or by 0.8 Å less once it's over the whole slab and pulled by under 0.2 eV/Å. One that does neither in 1.6 ps or 700 steps, or that nears the slab's next image, counts as not leaving. One that is clear counts as leaving if it has energy to spare. That is its kinetic energy along the normal, less the binding that remains and the numerical drift of the total energy, of which a hot molecule, or one with atoms that weren't kicked, is charged only its rise's share. The binding comes from the slab and the fragment calculated apart, each neutral and as it stands. Kicks are tried until one that takes it off and one that doesn't lie within 6%. That assumes that a stronger kick never does less, which can fail where the atom runs into others or can take them with it. Where that seemed likely, a weaker kick was tried too.", "limits": "This is one site and one direction, and counts only the first flight. What leaves is taken to be neutral, and the electrons stay in their lowest state that was found. Their total spin is free to change, which a real flight may be too quick for, and would then cost more. There are no vibrations, which would spread the threshold, and no spin–orbit coupling, which would lower it for a heavy open-shell atom. It isn't the ion energy at which sputtering begins, since an ion passes on only part of its energy, and that has to be turned outwards.", "check_against_measurements": "Three thresholds in r²SCAN were checked against electron-beam damage. A threshold's largest part is the energy to free an atom, which was checked by 24 elements' cohesive energies, without zero-point or spin–orbit terms. In r²SCAN those are a mean of 0.36 eV (6%) off, and the differences between elements 0.51 eV (25%), of which 94% have the right sign. The three thresholds meet the marks that were set beforehand, but those differences miss theirs, of 20%, so a comparison between elemental solids is rough. Its bonds to other elements weren't checked.", "slab": "Cl₃F₆H₉Si₅₄, over 115 Å². The slab was cut from the bulk crystal, with 3 bilayers and an H-capped back. The lowest bilayer and its H are held. The modified layer is the lowest, in r²SCAN+rVV10 in our DFT code, of those that learned potentials proposed after 9,402 trial structures. A plasma leaves a layer that is less ordered, and often thicker. Its lattice is r²SCAN+rVV10's, from our DFT code. Its free atoms were relaxed in r²SCAN in VASP, to a largest force of 0.03 eV/Å.", "threshold_in_r²SCAN": {"eV": 6.64, "between_eV": [6.369, 6.719], "found": "where the spare energy vanishes, by interpolation", "the_F_leaves_just_above_it_as": "F", "ratio_to_the_frozen_removal_energy": 1.16}, "the_kicked_atoms": {"about": "In r²SCAN, before the kick. Bonds are judged by distance, up to 1.25 times the covalent radii's sum, but none is counted between a compound's cations, and only one for an H on a non-metal. Bader's charges scatter by about 0.1 e between like atoms, and divide a bond between the host's own atoms unreliably.", "kicked_mass_Da": 19.0, "depth_of_the_F_under_the_highest_atom_Å": 0.45, "bonds_to_the_rest_Å": {"F–Si": [1.61]}, "Bader_charges_e": {"the_kicked_F": -0.85, "mean_of_the_atoms_that_hold_it": {"Si": 0.76}}, "the_slab's_gap_on_these_k_points_eV": 1.35}, "frozen_removal_energy": {"about": "The energy to take the kicked atoms far away with every atom frozen, theirs and the slab's, as single points on the r²SCAN structure. The slab and the free atoms are each neutral, and each the lowest that a few starting spins led to. The other methods start from r²SCAN's electronic states, and only rVV10 has long-range dispersion. Nothing relaxes, so it's more than a desorption energy.", "eV": {"r²SCAN": 5.73, "r²SCAN+rVV10": 5.78, "PBEsol": 6.1, "RPBE": 5.5, "HSE06": 5.6}, "the_methods": "agree that it costs energy", "spread_eV": 0.6, "spread_%_of_r²SCAN's": 10.4, "moments_in_r²SCAN_μB": {"free F": 1, "the slab that is left": 1.0}}, "trials_in_r²SCAN": [{"kick_eV": 6.369, "outcome": "F comes clear, but would fall back", "after_fs": 98, "steps_calculated": 46, "highest_rise_Å": 2.93, "kinetic_energy_along_the_normal_eV": 0.12, "binding_that_remains_eV": 0.44, "spare_eV": -0.37, "gained_by_changes_of_spin_state_eV": 0.01, "drift_of_the_total_energy_%_of_the_kick": 0.8}, {"kick_eV": 6.719, "outcome": "F leaves", "after_fs": 66, "steps_calculated": 36, "highest_rise_Å": 2.81, "kinetic_energy_along_the_normal_eV": 0.61, "binding_that_remains_eV": 0.46, "spare_eV": 0.1, "gained_by_changes_of_spin_state_eV": 0.03, "drift_of_the_total_energy_%_of_the_kick": 0.8}, {"kick_eV": 8.322, "outcome": "F leaves", "after_fs": 43, "steps_calculated": 35, "highest_rise_Å": 2.76, "kinetic_energy_along_the_normal_eV": 2.55, "binding_that_remains_eV": 0.43, "spare_eV": 2.05, "gained_by_changes_of_spin_state_eV": 0.01, "drift_of_the_total_energy_%_of_the_kick": 0.8}], "the_slowest_flight_that_left": {"about": "In r²SCAN, after the kick of 6.719 eV. The rise, the kinetic energy and the pull are along the normal, for the centre of mass of the kicked atoms with any ligands that hung on them, less any that have broken away. Their moment is that within the PAW spheres, which hold only part of it.", "columns": ["fs", "rise_Å", "kinetic_energy_eV", "the_cell's_potential_energy_eV", "pull_back_eV_per_Å", "moment_μB"], "rows": [[6.86, 0.53, 4.95, 1.74, 4.2, 0.0], [15.32, 1.06, 2.98, 3.5, 3.08, 0.0], [24.36, 1.5, 1.79, 4.57, 2.26, 0.0], [38.51, 2.03, 1.06, 5.41, 1.01, 0.52], [56.6, 2.56, 0.7, 5.85, 0.4, 0.56]], "hardest_pull_eV_per_Å": 4.3, "at_a_rise_of_Å": 0.45, "as_F_comes_clear": {"angle_from_the_normal_deg": 1, "kinetic_energy_of_its_sideways_motion_eV": 0.0, "kinetic_energy_of_the_slab_eV": 0.26, "largest_move_of_an_atom_of_the_slab_Å": 0.56}}, "least_energy_of_a_particle_that_could_give_the_kick": {"about": "By the kinematics of one elastic head-on collision, from the r²SCAN threshold. They hold only for one direct hit from behind the atom, as by an electron that has crossed a thin foil, and aren't thresholds for a plasma's ions.", "an_ion_eV": {"He": 11.6, "Ne": 6.65, "Ar": 7.61, "Kr": 11.0, "Xe": 15.0}, "an_electron_keV": 54.6}, "tests_of_the_method": {"The frozen removal energy in r²SCAN on a Γ-centred 3×3 mesh": {"eV": 5.73, "difference_eV": 0.0, "difference_%": 0.0}}, "structure": {"about": "In Å, with atoms counted from 0.", "cell": [[11.531, 0.0, 0.0], [-5.766, 9.986, 0.0], [0.0, 0.0, 24.6]], "symbols": ["Si", "Si", "Si", "Si", "Si", "Si", "Si", "Si", "Si", "Si", "Si", "Si", "Si", "Si", "Si", "Si", "Si", "Si", "H", "H", "H", "H", "H", "H", "H", "H", "H", "Si", "Si", "Si", "Si", "Si", "Si", "Si", "Si", "Si", "Si", "Si", "Si", "F", "Cl", "F", "Si", "Si", "Si", "Si", "Si", "Si", "Si", "Si", "Si", "Si", "Si", "Si", "F", "Cl", "F", "Si", "Si", "Si", "Si", "Si", "Si", "Si", "Si", "Si", "Si", "Si", "Si", "F", "Cl", "F"], "positions": [[1.922, 7.767, 3.495], [5.766, 1.11, 3.495], [3.844, 4.438, 3.495], [5.766, 7.767, 3.495], [9.609, 1.11, 3.495], [7.687, 4.438, 3.495], [-1.922, 7.767, 3.495], [1.922, 1.11, 3.495], [0.0, 4.438, 3.495], [0.0, 6.658, 4.28], [3.844, 0.0, 4.28], [1.922, 3.329, 4.28], [3.844, 6.658, 4.28], [7.687, 0.0, 4.28], [5.766, 3.329, 4.28], [-3.844, 6.658, 4.28], [0.0, 0.0, 4.28], [-1.922, 3.329, 4.28], [1.922, 7.767, 2.0], [5.765, 1.11, 2.0], [3.843, 4.438, 2.0], [5.765, 7.767, 2.0], [9.609, 1.11, 2.0], [7.687, 4.438, 2.0], [-1.922, 7.767, 2.0], [1.922, 1.11, 2.0], [0.0, 4.438, 2.0], [3.843, 6.657, 6.628], [7.687, 0.002, 6.628], [5.764, 3.33, 6.628], [1.92, 5.55, 7.414], [0.002, 8.879, 7.413], [3.843, 2.218, 7.413], [5.764, 5.548, 9.768], [3.843, 8.878, 9.768], [7.688, 2.219, 9.769], [3.844, 4.438, 10.527], [1.922, 7.767, 10.527], [5.765, 1.109, 10.527], [1.921, 7.767, 12.138], [3.844, 4.439, 12.586], [5.765, 1.111, 12.139], [9.608, 3.328, 6.628], [13.453, -3.327, 6.628], [11.529, 0.001, 6.629], [7.685, 2.221, 7.414], [5.767, 5.55, 7.414], [9.609, -1.111, 7.413], [11.53, 2.219, 9.768], [9.609, 5.549, 9.768], [13.453, -1.11, 9.769], [9.609, 1.109, 10.527], [7.687, 4.438, 10.527], [11.531, -2.219, 10.527], [7.687, 4.438, 12.138], [9.609, 1.11, 12.586], [11.53, -2.218, 12.139], [3.843, 0.0, 6.628], [7.688, -6.656, 6.628], [5.764, -3.327, 6.628], [1.919, -1.108, 7.414], [0.002, 2.221, 7.414], [3.843, -4.44, 7.413], [5.764, -1.11, 9.768], [3.843, 2.22, 9.768], [7.688, -4.439, 9.769], [3.844, -2.219, 10.527], [1.922, 1.11, 10.527], [5.765, -5.548, 10.527], [1.921, 1.11, 12.138], [3.844, -2.218, 12.586], [5.765, -5.546, 12.139]], "held_atoms": [0, 1, 2, 3, 4, 5, 6, 7, 8, 9, 10, 11, 12, 13, 14, 15, 16, 17, 18, 19, 20, 21, 22, 23, 24, 25, 26], "kicked_atoms": [39], "direction_of_the_kick": [0, 0, 1], "moves_of_over_0.2_Å_by_the_end_of_the_trial_at_6.719_eV": {"Si 34": [-0.11, -0.06, 0.19], "Si 37": [0.0, 0.0, 0.56], "F 39": [0.0, -0.01, 2.81], "Si 63": [0.11, -0.07, 0.19], "Si 65": [0.01, 0.13, 0.19]}}, "run_times": ["r²SCAN relaxation in VASP (72 atoms): 464 s on 32 vCPUs (Intel Xeon).", "single point in VASP (r²SCAN), 7 runs (71 to 72 atoms): 60 to 448 s each on 32 vCPUs (AMD EPYC).", "single points of a free atom or molecule in VASP, in several spin states (r²SCAN) (1 atoms): 45 s on 16 vCPUs (AMD EPYC).", "a leg of a r²SCAN trajectory in VASP, 3 runs (72 atoms): 3,358 to 4,146 s each on 32 vCPUs (AMD EPYC).", "single points in VASP (r²SCAN, r²SCAN+rVV10, PBEsol, RPBE), 2 runs (71 to 72 atoms): 198 to 208 s each on 32 vCPUs (AMD EPYC).", "single points of a free atom or molecule in VASP, in several spin states (r²SCAN, r²SCAN+rVV10, PBEsol, RPBE) (1 atoms): 59 s on 16 vCPUs (AMD EPYC).", "r²SCAN single point in VASP, with Bader's charges by critic2 (72 atoms): 267 s on 32 vCPUs (Intel Xeon).", "single points in VASP (r²SCAN, HSE06), 2 runs (71 to 72 atoms): 1,583 to 1,952 s each on 32 vCPUs (AMD EPYC, Intel Xeon).", "single points of a free atom or molecule in VASP, in several spin states (r²SCAN, HSE06) (1 atoms): 47 s on 16 vCPUs (AMD EPYC)."]}